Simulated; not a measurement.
{"formula": "YMgAgAl", "space_group": "F-43m", "property": "Bader charges", "method": {"name": "r²SCAN, with Bader's analysis of the density", "program": "our DFT code", "known_error": "In our tests on over 100 crystals, our DFT code's and VASP's mean charges of an element differed by 0.01 e in the median, and by about 0.3 e at most, in perchlorates, where our DFT code's match a calculation with all the electrons."}, "notes": ["A Bader charge is not an oxidation state: in a salt it's usually smaller, and in an alloy it also counts how the atoms share the space.", "Our own script averages the atoms' charges, and gives any maximum of the density on a bond between two like atoms of a non-metal or metalloid to those atoms.", "Electrons between the atoms, as in an electride, count as an atom's unless the density has a maximum there."], "values": {"mean_charges_e": {"Y": 1.46, "Mg": 1.52, "Ag": -1.5, "Al": -1.48}, "mean_basin_volumes_Å3": {"Y": 16.6, "Mg": 6.8, "Ag": 29.5, "Al": 31.0}}, "structure": {"cell": {"a": 6.953}, "sites": [["Y", "4a", 0, 0, 0], ["Mg", "4b", 0.5, 0.5, 0.5], ["Ag", "4c", 0.25, 0.25, 0.25], ["Al", "4d", 0.75, 0.75, 0.75]], "relaxed_in": "r²SCAN", "starting_structure": "a calculated one from the Alexandria database"}, "ground_state": {"method": "r²SCAN", "program": "our DFT code", "energy_above_hull_meV_per_atom": 65, "magnetic_order": "none"}, "run_times": {"this_property": ["Our DFT code, r²SCAN single point with Bader charges (4 atoms, 14×14×14 k-mesh): 9 s on 4 vCPUs (AMD EPYC)."]}}